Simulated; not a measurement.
{"formula": "SrMgAg2Ge", "space_group": "Imm2", "property": "relaxed structure and formation energy", "method": {"name": "r²SCAN", "program": "dft", "known_error": "On alloys and other crystals with few anions or none in our tests, it missed measured formation enthalpies by 0.05 eV per atom and volumes by 1.5% on average. Its competing phases and elements may have used any of our builds. Put on one zero, their energies agreed within 0.13 meV per atom in nine of ten, but about one magnetic run in fifty ended in another state."}, "notes": ["A learned potential took the relaxation's first steps, and DFT finished it. No distortion of lower symmetry was looked for, except any that an order of spins or orbitals brings, so the crystal may be unstable against one.", "The hull is built from a list of measured and predicted phases of these elements, in the same method. Most of those were relaxed by a learned potential and then loosely by DFT, which in a few left the potential's cell as it was.", "In our tests the cohesive energies of 22 transition metals missed by 0.4 eV per atom on average, and a compound carries its elements' errors in proportion.", "The states at the Fermi level are averaged over about 0.1 eV.", "A label such as Ag1 counts that element's sites, in the structure's order.", "The formation energy is relative to fcc Sr (ferromagnetic in r²SCAN, unlike the real metal; the moments lower that metal by about 8 meV per Sr atom), hcp Mg, fcc Ag and diamond Ge.", "Our list of phases has no other structure of this formula, so none was compared."], "values": {"formation_energy_eV_per_atom": -0.319, "energy_above_hull_meV_per_atom": 78, "cohesive_energy_eV_per_atom": 2.94, "band_gap_eV": 0.0, "states_at_fermi_level_per_eV_per_atom": 0.43, "unenhanced_sommerfeld_coefficient_mJ_per_K2_per_mol_of_atoms": 1.02, "density_g_per_cm3": 5.75, "volume_Å3_per_atom": 23.11, "magnetic_order": "none", "dimensions_of_bonding": 3, "is_polar": true, "nearest_neighbours_Å": {"Ag–Ge": 2.59, "Mg–Ge": 2.69, "Sr–Ge": 3.39}, "neighbours": {"Sr": "4 Ge at 3.39 Å, 8 Ag (4 at 3.44, 2 at 3.46 and 2 at 3.85 Å) and 4 Mg (2 at 3.54 and 2 at 3.76 Å)", "Mg": "2 Ge at 2.69 Å, 6 Ag (2 at 2.80 and 4 at 3.16 Å) and 4 Sr (2 at 3.54 and 2 at 3.76 Å)", "Ag1": "1 Ge at 2.59 Å, 2 Mg at 2.80 Å, 2 Ag at 2.85 Å and 4 Sr at 3.44 Å", "Ag2": "2 Ge at 2.65 Å, 2 Ag at 2.85 Å, 4 Mg at 3.16 Å and 4 Sr (2 at 3.46 and 2 at 3.85 Å)", "Ge": "3 Ag (1 at 2.59 and 2 at 2.65 Å), 2 Mg at 2.69 Å and 4 Sr at 3.39 Å"}, "lowest_mixture_of_other_formulas": [{"formula": "SrMgGe", "space_group": "P4/nmm", "share_of_atoms": 0.36, "formation_energy_eV_per_atom": -0.64, "structure_is_by_analogy": true}, {"formula": "MgAg3", "space_group": "Cmcm", "share_of_atoms": 0.32, "formation_energy_eV_per_atom": -0.13, "structure_is_by_analogy": true}, {"formula": "SrAg5", "space_group": "P6/mmm", "share_of_atoms": 0.16, "formation_energy_eV_per_atom": -0.181, "structure_is_from": "the Materials Project"}, {"formula": "Sr2AgGe3", "space_group": "Fmmm", "share_of_atoms": 0.16, "formation_energy_eV_per_atom": -0.6, "structure_is_from": "OQMD"}], "energy_above_that_mixture_meV_per_atom": 78}, "structure": {"cell": {"a": 4.486, "b": 4.456, "c": 11.56}, "sites": [["Sr", "2a", 0, 0, 0], ["Mg", "2b", 0, 0.5, 0.2625], ["Ag", "2a", 0, 0, 0.6171], ["Ag", "2b", 0, 0.5, 0.7712], ["Ge", "2a", 0, 0, 0.3934]], "relaxed_in": "r²SCAN", "before_relaxation": {"source": "a calculated one from the Alexandria database", "space_group": "Imm2", "cell": {"a": 4.324, "b": 4.497, "c": 12.074}, "sites": [["Sr", "2a", 0, 0, 0], ["Mg", "2b", 0, 0.5, 0.2626], ["Ag", "2a", 0, 0, 0.6128], ["Ag", "2b", 0, 0.5, 0.7648], ["Ge", "2a", 0, 0, 0.3951]]}}, "notes_on_the_results": {"notes": ["No lower state came from starting with parallel spins."]}, "run_times": {"relaxation_and_ground_state": ["The learned potential PET-MAD, first guess at the structure, which DFT may not use (5 atoms): 9 s on 4 vCPUs (AMD EPYC).", "r²SCAN single point, 5 runs (5 atoms): from 8 s (72 k-points, spin-polarised) to 26 s (864 k-points) on 4 vCPUs, summing to 71 s.", "r²SCAN relaxation (5 atoms, 432 k-points, 9 steps): 44 s on 4 vCPUs (Intel Xeon).", "r²SCAN single point with band energies (5 atoms, 392 k-points, bands at 306 k-points): 35 s on 4 vCPUs (Intel Xeon).", "Together these used 11 vCPU-minutes."]}}